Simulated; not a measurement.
{"formula": "Ba2PtInO6", "space_group": "R-3m", "property": "band gap", "method": {"name": "HSE06, without phonons or spin–orbit coupling", "program": "The DFT code, with its own PAW data", "known_error": "In our one test on a magnet of a 4d or 5d metal HSE06's gap was about 2 eV wider than the measured one, and in 44 magnetic insulators of 3d metals it missed by 0.7 eV on average."}, "notes": ["HSE06 with spin–orbit coupling isn't set up here for magnets.", "Spin–orbit coupling, which is left out, may change this gap.", "The remaining notes are on the crystal's structure and ground state.", "Without a U, r²SCAN can turn an insulating oxide or halide with moments into a metal.", "The magnetic orders were compared without spin–orbit coupling, which is strong on Pt, and can change which is lowest.", "r²SCAN can give a metal moments that are too large, or that the real one lacks, and can choose the wrong order."], "caution": "Some of these results are doubtful; see the notes after them.", "structure": {"cell": {"a": 5.875, "c": 29.692}, "sites": [["Ba", "6c", 0, 0, 0.1313], ["Ba", "6c", 0, 0, 0.2854], ["Pt", "3a", 0, 0, 0], ["Pt", "3b", 0, 0, 0.5], ["In", "6c", 0, 0, 0.4074], ["O", "18h", 0.156, 0.844, 0.4587], ["O", "18h", 0.1573, 0.8427, 0.0384]], "relaxed_in": "r²SCAN", "starting_structure": "a calculated one from the Alexandria database"}, "values": {"band_gap_eV": 0.63, "gap_type": null, "least_direct_gap_eV": null, "band_gap_with_spin_orbit_eV": null, "sizes_of_the_largest_moments_within_atomic_spheres_μB": {"Pt": 0.45, "O": 0.12}}, "ground_state": {"method": "r²SCAN", "program": "dft", "energy_above_hull_meV_per_atom": 35, "band_gap_eV": 0.0, "band_gap_with_spin_orbit_eV": 0.0, "magnetic_order": "ferromagnetic"}, "notes_on_the_results": {"notes": ["By itself the majority spin has a gap of 3.26 eV, and the minority spin one of 0.63.", "The band edges were sought over the whole zone, but the least direct gap wasn't.", "HSE06's state is the lowest that the DFT code found in a search among other orbitals, spin states and valences, in the ground state's cell and magnetic order.", "It lies 8.6 meV per atom below the state that HSE06 reaches without a search, which has no gap.", "Its electrons have less symmetry than the structure, which wasn't relaxed in that state.", "A distortion would probably widen the gap.", "The search can miss a lower state, and doesn't try orders of the charges or orbitals that need a larger cell.", "The gap is from a k-mesh of 50 points, and changes by under 1% on one of 147.", "HSE06 can hold up moments and open a false gap in a compound of a 4d or 5d metal that is really a metal, as many ruthenates and molybdates are.", "The structure was relaxed as a metal's, since r²SCAN leaves it no gap.", "The remaining notes are on the crystal's structure and ground state.", "The Pt ions lie on a symmetry axis and, by a rough count from the net moment, may have their d level partly filled. Uniform strains that split it led to no clearly lower state, but no run started from a Jahn–Teller distortion that alternates from ion to ion. So r²SCAN could have missed a gap that needs such a distortion, or an order of the orbitals or charges.", "Spin–orbit coupling takes the ground state's density of states at the Fermi level from 0.48 to 0.33 per eV per atom.", "Spin–orbit coupling takes the ground state's largest spin moment from 0.39 to 0.26 μB."]}, "run_times": {"this_property": ["HSE06 single point (20 atoms, 50 k-points, spin-polarised): 2.3 min on 16 vCPUs (Intel Xeon).", "HSE06 search for a lower state of the electrons (20 atoms, 50 k-points, spin-polarised): 32 min on 16 vCPUs (Intel Xeon).", "HSE06 single point with a search for the band edges (20 atoms, 50 k-points, spin-polarised): 1.7 min on 16 vCPUs (Intel Xeon).", "HSE06 single point with a search for the band edges, on a denser k-mesh (20 atoms, 147 k-points, spin-polarised): 4.5 min on 16 vCPUs (Intel Xeon).", "Together these used 11 vCPU-hours."]}}